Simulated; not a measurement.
{"formula": "Sr2Al3", "space_group": "Fdd2", "property": "relaxed structure and formation energy", "method": {"name": "r²SCAN", "program": "dft", "known_error": "On alloys and other crystals with few anions or none in our tests, it missed measured formation enthalpies by 0.05 eV per atom and volumes by 1.5% on average. Its competing phases and elements may have used any of our builds. Put on one zero, their energies agreed within 0.13 meV per atom in nine of ten, but about one magnetic run in fifty ended in another state."}, "notes": ["A learned potential took the relaxation's first steps, and DFT finished it. No distortion of lower symmetry was looked for, except any that an order of spins or orbitals brings, so the crystal may be unstable against one.", "The hull is built from a list of measured and predicted phases of these elements, in the same method. Most of those were relaxed by a learned potential and then loosely by DFT, which in a few left the potential's cell as it was.", "The states at the Fermi level are averaged over about 0.1 eV.", "A label such as Al1 counts that element's sites, in the structure's order.", "The formation energy is relative to fcc Sr (ferromagnetic in r²SCAN, unlike the real metal; the moments lower that metal by about 8 meV per Sr atom) and fcc Al.", "Our list of phases has no other structure of this formula, so none was compared."], "values": {"formation_energy_eV_per_atom": -0.228, "energy_above_hull_meV_per_atom": 64, "cohesive_energy_eV_per_atom": 3.1, "band_gap_eV": 0.0, "states_at_fermi_level_per_eV_per_atom": 0.65, "unenhanced_sommerfeld_coefficient_mJ_per_K2_per_mol_of_atoms": 1.52, "density_g_per_cm3": 3.04, "volume_Å3_per_atom": 27.96, "magnetic_order": "none", "dimensions_of_bonding": 3, "is_polar": true, "nearest_neighbours_Å": {"Al–Al": 2.72, "Sr–Al": 3.3}, "neighbours": {"Sr": "10 Al at 3.30 to 3.81 Å and 5 Sr (1 at 3.88, 2 at 3.97 and 2 at 3.99 Å)", "Al1": "4 Al (2 at 2.72 and 2 at 2.76 Å) and 8 Sr at 3.56 to 3.81 Å [icosahedron]", "Al2": "4 Al (1 at 2.72, 1 at 2.76 and 2 at 3.07 Å) and 6 Sr at 3.30 to 3.47 Å"}, "lowest_mixture_of_other_formulas": [{"formula": "Sr7Al10", "space_group": "R-3m", "share_of_atoms": 0.85, "formation_energy_eV_per_atom": -0.29, "structure_is_by_analogy": true}, {"formula": "SrAl2", "space_group": "Imma", "share_of_atoms": 0.15, "formation_energy_eV_per_atom": -0.3, "structure_is_from": "the Materials Project"}], "energy_above_that_mixture_meV_per_atom": 64}, "structure": {"cell": {"a": 10.467, "b": 16.585, "c": 6.443}, "sites": [["Sr", "16b", 0.0816, 0.2009, 0], ["Al", "8a", 0, 0, 0.2536], ["Al", "16b", 0.0802, 0.1256, 0.5028]], "relaxed_in": "r²SCAN", "before_relaxation": {"source": "a calculated one from the Alexandria database", "space_group": "Fdd2", "cell": {"a": 10.464, "b": 16.596, "c": 6.435}, "sites": [["Sr", "16b", 0.081, 0.2007, 0], ["Al", "8a", 0, 0, 0.2426], ["Al", "16b", 0.0788, 0.125, 0.5023]]}}, "notes_on_the_results": {"notes": ["The relaxed crystal is itself among the listed phases, one from Alexandria.", "No lower state came from starting with parallel or opposed spins. The first, coarse run had moments, which died in the relaxation."]}, "run_times": {"relaxation_and_ground_state": ["The learned potential PET-MAD, first guess at the structure, which DFT may not use (10 atoms): 10 s on 4 vCPUs (AMD EPYC).", "r²SCAN single point, 6 runs (10 atoms): from 11 s (135 k-points, light settings) to 38 s (135 k-points, spin-polarised, light settings) on 4 vCPUs (AMD EPYC), summing to 2.0 min.", "r²SCAN single point, 5 runs (spin-polarised, light settings): from 8 s (10 atoms, 135 k-points) to 17 s (20 atoms, 72 k-points) on 16 vCPUs (AMD EPYC), summing to 64 s.", "r²SCAN relaxation, 2 runs (10 atoms, 135 k-points, spin-polarised, 4 steps): 31 to 37 s each on 16 vCPUs (AMD EPYC).", "r²SCAN single point with band energies (10 atoms, 189 k-points, bands at 147 k-points): 13 s on 16 vCPUs (AMD EPYC).", "Together these used 47 vCPU-minutes."]}}